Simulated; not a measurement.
{"formula": "CaC2O4", "space_group": "Pmna", "property": "point defect", "of": {"defect": "Cl on O's site", "site": ["O", "4h", 0, 0.4667, 0.182]}, "method": {"name": "DD-RSH-CAM supercell at one k-point, with the atoms held where r²SCAN left them after a search in PBEsol, and corrected for its size", "program": "VASP 6.6.1, with our DFT code for the band gap and the permittivities, and pydefect 0.10.1 for the correction", "known_error": "Seventeen donors' levels were 0.19 eV from measured ones on average, but the six deeper than 0.1 eV were 0.4 off and the worst 1.7."}, "notes": ["Only the nearest neighbours are listed, so longer bonds may be left out.", "The remaining notes are on the crystal's structure and ground state.", "The gap in r²SCAN is typically 20 to 30% too narrow, by our tests."], "caution": "Some of these results are doubtful; see the notes after them.", "structure": {"cell": {"a": 7.375, "b": 6.198, "c": 9.56}, "sites": [["Ca", "4h", 0, 0.0911, 0.1797], ["C", "4e", 0.3943, 0, 0], ["C", "4h", 0, 0.4335, 0.9307], ["O", "4h", 0, 0.2311, 0.9459], ["O", "4h", 0, 0.4667, 0.182], ["O", "8i", 0.1815, 0.0502, 0.3872]], "relaxed_in": "r²SCAN", "starting_structure": "a calculated one from the Materials Project"}, "values": {"host_band_gap_eV": 8.49, "stable_charges": [1, 0, -1], "transition_levels": [{"charges": "+1/0", "above_valence_band_eV": 4.84, "below_conduction_band_eV": 3.65}, {"charges": "0/-1", "above_valence_band_eV": 7.8, "below_conduction_band_eV": 0.68}]}, "ground_state": {"method": "r²SCAN", "program": "our DFT code", "energy_above_hull_meV_per_atom": 70, "magnetic_order": "none"}, "notes_on_the_results": {"notes": ["Charges from +1 to −1 were calculated, in a supercell of 56 atoms whose images lie 9.6 Å apart. There, at one mean-value k-point, away from Γ, VASP relaxed 13 defect structures with PBEsol, and then, with r²SCAN, the best at each charge that the defect held. A relaxation stops, often at its first step in the second functional, once it is predicted to gain under 4 meV more in the first or 8 meV in the second, and that gain is counted. One that runs out of steps may have up to 50 meV left. The size correction (after Kumagai and Oba) uses a static permittivity of 4.1 to 4.5 by axis. Of three sites it is on the one that is lowest at a charge of +1, by 0.64 and 0.66 eV in PBEsol. Its other charges were started only there, and on another site its levels may differ. Of the six sites that O has, only three were calculated.", "VASP then ran DD-RSH-CAM on three of the defect's structures and on the perfect cell, with the atoms held. Those are the states that were stable in r²SCAN or might become so, and the hybrid hasn't tested any other charge. The valence-band top is the perfect cell's highest level, moved by r²SCAN's step from its k-point to the true top, and the gap of 8.5 eV is DD-RSH-CAM's by our DFT code. DD-RSH-CAM's share of exact exchange falls from 100% at short range to 45% at long range, which is the inverse of the crystal's electronic permittivity, and is half way between at 0.4 Å.", "As the Fermi level rises through the gap, the defect's charge goes from +1 to 0, then −1. (+1/0) lies 4.84 eV above the valence-band top and 3.65 eV below the conduction-band bottom. (0/−1) lies 7.80 eV above the valence-band top and 0.68 eV below the conduction-band bottom.", "Counting from the valence-band top, the study from r²SCAN's energies, in HSE06's gap of 4.9 eV, has (+1/0) at 2.57 eV; (0/−1) at 4.77 eV. That puts (+1/0) 2.36 eV and (0/−1) 0.16 eV below HSE06's conduction-band bottom.", "At a charge of +1, it has 1 C at 1.74 Å, where O had 1 C at 1.24 Å, and lies 0.7 Å off the site. At a charge of 0, with one unpaired electron and 76% of the atoms' spin on one C and one O, it has 1 C at 1.79 Å, where O had 1 C at 1.24 Å, and lies 0.6 Å off the site. At a charge of −1, it has 1 C at 1.82 Å, where O had 1 C at 1.24 Å, and lies 0.6 Å off the site.", "At a charge of −1, DD-RSH-CAM leaves a force of 3.4 eV/Å, net of any in the perfect cell, on an atom, so that state might gain up to some tenths of an eV by relaxing.", "In the study in r²SCAN, the last electron at a charge of −1 is bound hardly more deeply, if at all, than one that traps itself in the perfect crystal, which gains perhaps 1.24 eV with its self-interaction avoided. So it may belong or pass to the host, and that charge may not be stable. In our tests on nine oxides of Zn, Cd or main-group metals, DD-RSH-CAM's gap was always wider than the measured one, by 0.7 eV on average. So this gap may be too wide, and levels may lie nearer one edge or both than is given.", "The remaining notes are on the crystal's structure and ground state.", "The crystal's relaxation began in space group P2/m with 28 atoms in the primitive cell, and ended within 0.03 Å of the higher symmetry of space group Pmna.", "Learned potentials relaxed some other structures of this formula and put them higher, and DFT didn't calculate them, so one may still be lower."]}, "run_times": {"this_property": ["Our DFT code, r²SCAN DFPT permittivity and Born charges with their ground state (28 atoms, 24 k-points): 1.9 min on 16 vCPUs (AMD EPYC).", "Our DFT code, RPA@r²SCAN dielectric matrix at one q-point with its ground state (28 atoms, 2 k-points, 1,823 empty bands, 150 eV screening cutoff): 67 s on 16 vCPUs (AMD EPYC).", "Our DFT code, DD-RSH-CAM single point (28 atoms, 12 k-points): 69 s on 16 vCPUs (AMD EPYC).", "Our DFT code, DD-RSH-CAM's screened stand-in single point with band energies (28 atoms, 12 k-points, bands at 1 k-point): 96 s on 16 vCPUs (AMD EPYC).", "Our DFT code, r²SCAN single point (28 atoms, 24 k-points): 14 s on 4 vCPUs (AMD EPYC).", "Our DFT code, r²SCAN single point (28 atoms, 90 k-points): 12 s on 16 vCPUs (AMD EPYC).", "Our DFT code, HSE06 single point with band energies (28 atoms, 12 k-points, bands at 1 k-point): 77 s on 16 vCPUs (AMD EPYC).", "Our DFT code, r²SCAN single point with band energies (28 atoms, 54 k-points, bands at 4 k-points): 9 s on 16 vCPUs (AMD EPYC).", "Our DFT code, r²SCAN DFPT Γ-point phonons, permittivity and Born charges with their ground state (28 atoms, 24 k-points): 17 min on 16 vCPUs (AMD EPYC).", "pydefect, finite-size charge corrections, 13 runs: 2 to 3 s each on 4 vCPUs (AMD EPYC), summing to 30 s.", "Its runs, timed or not, include those on the perfect crystal, and the semilocal search for the defect's structures."]}}